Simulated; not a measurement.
{"formula": "NiSbBO5", "space_group": "C2/c", "property": "effective masses", "method": {"name": "r²SCAN+U without spin–orbit coupling or phonons, as the bare bands' conductivity masses, averaged over each edge's carriers at 300 K", "program": "The DFT code and BoltzTraP2 26.3.1"}, "notes": ["A carrier's mass is the harmonic mean over directions.", "The distance to the next band is the least at one k-point, among the states within 0.1 eV of the edge.", "The moments are held in their order, which a real crystal may have lost at 300 K. Another order, even of nearly the same energy, can halve or double a heavy mass.", "Values are capped at 50 mₑ. A heavier mass is only rough, and the interpolation's noise can make it far too light.", "These masses can depend strongly on the U, and with the same U two codes differed by a quarter in one of our tests. Real carriers in such a crystal may hop as small polarons, which are left out.", "Coordinates of k are in the reciprocal axes of the conventional cell.", "The remaining notes are on the crystal's structure and ground state.", "In our tests on oxides of divalent Mn or Ni, the gap in r²SCAN with a U was mostly too narrow, by up to 1.8 eV.", "r²SCAN+U can choose the wrong magnetic order, or give one to a crystal that really has none."], "caution": "Some of these results are doubtful; see the notes after them.", "structure": {"cell": {"a": 6.263, "b": 7.943, "c": 7.098, "beta": 115.38}, "sites": [["Ni", "4e", 0, 0.3529, 0.25], ["Sb", "4a", 0, 0, 0], ["B", "4e", 0, 0.6845, 0.25], ["O", "4e", 0, 0.1056, 0.25], ["O", "8f", 0.1238, 0.2095, 0.6563], ["O", "8f", 0.1633, 0.4361, 0.9086]], "relaxed_in": "r²SCAN+U (U = 2.4 eV on Ni)", "starting_structure": "a calculated one from the Alexandria database"}, "values": {"electron_mass_mₑ": 18, "electron_masses_by_direction_mₑ": {"at 3° from a": 7.6, "at 3° from the normal to the ab plane": "over 50", "along b": "over 50"}, "electron_density_of_states_mass_mₑ": 20, "effective_density_of_conduction_states_at_300_K_per_cm3": 2.3e+21, "conduction_bottom_at": "near k = (0.5, 0, −0.2)", "distance_to_the_next_conduction_band_of_its_spin_eV": 0.01, "hole_mass_mₑ": 2.5, "hole_masses_by_direction_mₑ": {"at 14° from the normal to the bc plane": 1.4, "along b": 4.2, "at 14° from c": 4.3}, "hole_density_of_states_mass_mₑ": 2.6, "effective_density_of_valence_states_at_300_K_per_cm3": 1e+20, "valence_top_at": "Γ", "distance_to_the_next_valence_band_of_its_spin_eV": 0.27}, "ground_state": {"method": "r²SCAN+U", "program": "dft", "energy_above_hull_meV_per_atom": 137, "magnetic_order": "antiferromagnetic"}, "notes_on_the_results": {"notes": ["Electrons, whose edge lies at a point near k = (0.5, 0, −0.2): 7.57 mₑ at 3° from a, 51 at 3° from the normal to the ab plane and 79 along b, with a harmonic mean of 18.3. Their density-of-states mass, with all bands and valleys, is 20.4 mₑ. At the edge's own wavevector, the next band of its spin lies 0.16 eV higher. Among the states within 0.1 eV of the edge, that vertical distance falls to about 0.01 eV.", "HSE06 puts the conduction bottom at Γ, so the electrons' masses may differ from these."], "on_the_method": {"known_error": "We have no test on magnets or on bands as narrow as its electrons', whose masses depend strongly on the functional and the U, and whose real carriers often hop as small polarons."}}, "run_times": {"this_property": ["r²SCAN+U single point with band energies, 6 runs (16 atoms, 294 k-points, spin-polarised): from 21 s (bands at 1 k-point) to 52 s (bands at 320 k-points) on 16 vCPUs (AMD EPYC), summing to 3.7 min.", "BoltzTraP2, band interpolation and Boltzmann transport (16 atoms, 14 bands, 396 irreducible k-points): 13 s on 4 vCPUs (AMD EPYC).", "Together these used 60 vCPU-minutes."]}}